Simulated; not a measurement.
{"formula": "RbYGeSe3", "space_group": "P2_1/m", "property": "pair of antisites", "of": {"defect": "Ge and Y on each other's sites", "charge": 0}, "method": {"name": "r²SCAN+rVV10 supercell, relaxed in a fixed cell", "program": "dft", "known_error": "It wasn't checked against measurement; in our tests larger cells changed it by up to 0.52 eV, and may change it by more where the two atoms aren't neighbours or leave their sites."}, "notes": ["Two nearby atoms of unlike elements, from among Ge, Rb and Y, were exchanged in a supercell of 72 atoms that repeats every 11.5 Å, and all atoms were relaxed in the fixed cell.", "Only the neutral defect was calculated, though in a crystal with a gap a charged one may cost less.", "The remaining notes are on the crystal's structure and ground state.", "The gap in r²SCAN+rVV10 is typically 20 to 30% too narrow, by our tests."], "structure": {"cell": {"a": 8.725, "b": 4.021, "c": 11.098, "beta": 110.06}, "sites": [["Rb", "2e", 0.2345, 0.25, 0.2809], ["Y", "2e", 0.6355, 0.25, 0.1567], ["Ge", "2e", 0.1262, 0.25, 0.5572], ["Se", "2e", 0.1126, 0.25, 0.7738], ["Se", "2e", 0.6062, 0.25, 0.8956], ["Se", "2e", 0.6709, 0.25, 0.4251]], "relaxed_in": "r²SCAN+rVV10", "starting_structure": "a calculated one from the Alexandria database"}, "values": {"energy_to_exchange_two_nearby_atoms_eV": 1.8}, "ground_state": {"method": "r²SCAN+rVV10", "program": "dft", "energy_above_hull_meV_per_atom": 27, "magnetic_order": "none"}, "notes_on_the_results": {"notes": ["The cheapest pair is Ge–Y (3.73 Å), whose exchange takes 1.80 eV.", "The mean distance to the atoms that were nearest to each site goes from 2.58 to 2.79 Å with Y on Ge's site (3 Se, which end at 2.66 to 2.88 Å) and from 2.85 to 2.90 Å with Ge on Y's site (6 Se, which end at 2.63 to 3.26 Å). Those atoms are each site's nearest before the swap, and needn't be so afterwards. The distances that shorten by 0.4 Å or more, to under 3.6 Å, are 1 Se–Y from 3.73 to 2.99 Å, 1 Ge–Ge from 2.93 to 2.52 Å and 1 Ge–Ge from 4.02 to 3.42 Å. One Ge atom moves by 0.7 Å.", "The crystal's gap in r²SCAN+rVV10 is 1.20 eV, and the swap leaves no level deep in it, and no free electrons or holes.", "A learned potential (PET-OMat) gave DFT its first guesses, and found no other low minimum by pushing the atoms around this pair, leaving aside any in which it goes back. Also relaxed: Ge–Rb (3.50 Å), 0.76 eV higher. A further pair was relaxed only with that potential, which puts Rb–Y (4.18 Å) higher, though it can misrank them."]}, "run_times": {"this_property": ["The learned potential PET-OMat, relaxations of a supercell with an antisite pair (72 atoms, 3 defect positions): 45 s on 16 vCPUs (Intel Xeon).", "r²SCAN+rVV10 relaxation in a fixed cell, 3 runs (72 atoms, 4 k-points): from 44 s (7 steps) to 52 s (6 steps) on 16 vCPUs, summing to 2.5 min.", "r²SCAN+rVV10 single point, 5 runs (72 atoms): from 33 s to 60 s (both of those: 4 k-points, spin-polarised) on 16 vCPUs (AMD EPYC), summing to 3.5 min.", "r²SCAN+rVV10 single point, 2 runs (12 atoms): 10 s (24 k-points) and 17 s (72 k-points) on 4 vCPUs (Intel Xeon).", "Together these used 1.8 vCPU-hours.", "Its runs, timed or not, include those on the perfect crystal."]}}